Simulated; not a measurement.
{"formula": "W5Si3", "space_group": "I4/mcm", "property": "dilute substitutional solute", "of": {"solute": "Fe"}, "method": {"name": "r²SCAN supercell, relaxed in a fixed cell and corrected for its strain", "program": "dft", "known_error": "In pure non-magnetic metals, plain r²SCAN missed 22 measured heats of solution by 0.13 eV on average and up to 0.5, 32 changes of volume by 0.6 Å³ and up to 3.8, with transition metals' the worst, and 18 bindings with a vacancy by 0.07 eV and up to 0.2, and all three heats at saturation were 0.3 to 0.7 eV too high; no compound was checked."}, "notes": ["One atom of Fe took the place of one of Si or W in a supercell of 48 atoms that repeats every 9.6 Å, and the atoms were relaxed in the fixed cell. Each of four unlike sites was calculated.", "No site between the atoms was calculated. Each relaxation kept its starting symmetry, so a lower form with less would have been missed. Zero-point motion and the entropy of vibrations are left out.", "An element's sites are numbered in the order in which the structure lists them.", "The values leave out spin–orbit coupling."], "structure": {"cell": {"a": 9.618, "c": 4.941}, "sites": [["W", "4b", 0, 0.5, 0.25], ["W", "16k", 0.0755, 0.2236, 0], ["Si", "4a", 0, 0, 0.25], ["Si", "8h", 0.1678, 0.6678, 0]], "relaxed_in": "r²SCAN", "starting_structure": "a calculated one from the Materials Project"}, "values": {"replaces": "Si", "site": ["Si", "4a", 0, 0, 0.25], "heat_of_solution_from_its_element_eV": -0.08, "chemical_potential_of_the_replaced_atom_for_that_heat_from_its_element_eV": -0.47, "heat_of_solution_at_saturation_eV": 0.22, "change_of_volume_Å3_per_solute_atom": 0.4, "solute_moment_μB": 1.9}, "ground_state": {"method": "r²SCAN", "program": "dft", "energy_above_hull_meV_per_atom": 20, "magnetic_order": "none"}, "notes_on_the_results": {"notes": ["Its heat of solution on Si1 is −0.08 eV, counted from ferromagnetic bcc Fe (space group Im-3m), so dissolving it gives off heat. That is for the growth of the host that favours the solute most, with a chemical potential, counted from the element at 0 K, of −0.47 eV for Si, in equilibrium with solid W₂Si from OQMD. It would be −0.02 eV on W1, 0.21 eV on Si2 and 0.37 eV on W2, in the growth that favours each. At saturation the heat on Si1 is 0.22 eV, with chemical potentials, counted from the elements at 0 K, of −0.30 eV for Fe and −0.47 eV for Si, in equilibrium with solid W₂Si from OQMD and solid WFeSi from our own calculations. That heat depends on how stable solid W₂Si and solid WFeSi really are, for which only a predicted structure was used. The higher that is, the less dissolves. The host lies 20 meV per atom above its competing phases, which set the chemical potentials. Its own atoms' are on average that much higher, and one element's may be several times that, which would shift the heats. r²SCAN puts the magnetic metal Fe too low in energy beside many of its compounds, so a heat that is counted from it may be some tenths of an eV too high, above all where the solute loses its moment.", "Relaxing moves the nearest atoms: 2 Si by 0.06 Å inwards on average; 8 W by 0.01 Å outwards on average. By the cell's stress and the host's bulk modulus, each atom of Fe would swell the crystal by 0.4 Å³, or 2% of a mean atom's volume. The Fe has a moment of 1.89 μB. A real solute's may fluctuate or be screened, which this calculation can't show, and its size and heat depend on it. The cell has a net moment of 1.63 μB, along the solute's."]}, "run_times": {"this_property": ["Choice of a supercell: 3 s on 16 vCPUs (AMD EPYC).", "r²SCAN single point, 11 runs: from 29 s (48 atoms, 3×3×3 k-mesh, spin-polarised) to 3.8 min (48 atoms, 200 k-points, spin-polarised) on 16 vCPUs (AMD EPYC), summing to 19 min.", "r²SCAN relaxation in a fixed cell, 12 runs (48 atoms, 3×3×3 k-mesh): from 23 s (4 steps) to 1.8 min (spin-polarised, 5 steps) on 16 vCPUs (AMD EPYC), summing to 9.1 min.", "Together these used 7.4 vCPU-hours.", "Its runs, timed or not, include those on the perfect crystal, but not any shared ones behind its elements' energies and its competing phases."]}}